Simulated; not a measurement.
{"formula": "Sc3Mg2", "space_group": "R-3m", "property": "a calculation that gave no result", "of": {"calculation": "magnetocrystalline anisotropy", "settings": {"functional": "r2SCAN", "self-consistent": false}}, "method": {"name": "magnetocrystalline anisotropy, for the crystal as relaxed in r²SCAN", "program": "dft"}, "notes": ["The remaining notes are on the crystal's structure and ground state.", "r²SCAN can give a metal moments that are too large, or that the real one lacks, and can choose the wrong order."], "caution": "The crystal's structure or ground state is in some doubt; see the notes after the results.", "structure": {"cell": {"a": 3.267, "c": 39.47}, "sites": [["Sc", "3a", 0, 0, 0], ["Sc", "6c", 0, 0, 0.1994], ["Mg", "6c", 0, 0, 0.3998]], "relaxed_in": "r²SCAN", "starting_structure": "a calculated one from the Alexandria database"}, "ground_state": {"method": "r²SCAN", "program": "dft", "energy_above_hull_meV_per_atom": 51, "magnetic_order": "ferrimagnetic"}, "notes_on_the_results": {"notes": ["The anisotropy is not settled, since the spins' response to spin–orbit coupling could not be solved.", "The remaining notes are on the crystal's structure and ground state.", "Another structure of this formula, one from Alexandria in space group P4/mmm, lies 33 meV per atom below the crystal."]}, "run_times": {"this_calculation": ["r²SCAN single point with force-theorem magnetic anisotropy, stopped by an error (5 atoms, 361 k-points, spin-polarised): 19 s on 16 vCPUs (Intel Xeon)."]}}